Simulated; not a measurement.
{"formula": "Na2CePuBr8", "space_group": "P2/m", "property": "electric field gradients and quadrupole couplings", "method": {"name": "r²SCAN+U (U = 1 eV on Ce and 1 eV on Pu)", "program": "dft", "known_error": "In our tests on 74 crystals, none a known magnet or with a U, 83 quadrupole couplings lay typically 10% from the measured ones, but small ones can be far off, and in four salts with nearly degenerate d orbitals Fe's Mössbauer splittings were mostly 1.6 to 3 times too large."}, "notes": ["The gradients are for atoms at rest. Vzz is the tensor's principal value of largest size. A coupling is the size of eQVzz/h, for the isotope's tabulated quadrupole moment Q (Stone, IAEA, INDC(NDS)-0833, 2021). A site's number counts its element's sites in the structure's order.", "Spin–orbit coupling is left out, which can move the gradients at and beside Ce and Pu. In our tests it moved some heavy elements' by next to nothing, and Bi's in Bi₂Se₃ by over half.", "The gradients are those of the magnetic state, whose order, uneven filling of the orbitals or slight distortion can give a site a gradient or an asymmetry that the structure's symmetry forbids. Where it makes a site's atoms differ, the largest is given. An NQR line leaves out the hyperfine field of that order, which would split it.", "The remaining notes are on the crystal's structure and ground state.", "In our tests on UO₂, CeO₂ and CeF₃, the gap in r²SCAN+U was about 1 to 3 eV too narrow (against the measured gaps in Chen and Kaltsoyannis, J. Phys. Chem. C 126, 11426, 2022; Lukens et al., Chemical Science, 2023; and Itoh et al., Journal of Luminescence, 2009).", "r²SCAN+U can choose the wrong magnetic order, or give one to a crystal that really has none."], "caution": "Some of these results are doubtful; see the notes after them.", "structure": {"cell": {"a": 6.69, "b": 8.901, "c": 7.002, "beta": 92.75}, "sites": [["Na", "2i", 0, 0.2512, 0], ["Ce", "1g", 0.5, 0, 0.5], ["Pu", "1h", 0.5, 0.5, 0.5], ["Br", "2m", 0.2342, 0, 0.1667], ["Br", "2n", 0.2365, 0.5, 0.1709], ["Br", "4o", 0.2708, 0.2526, 0.6574]], "relaxed_in": "r²SCAN+U (U = 1 eV on Ce and 1 eV on Pu)", "starting_structure": "a calculated one from the Alexandria database"}, "values": {"sites": {"Na": {"Vzz_1e21_V_per_m2": 0.58, "asymmetry": 0.28, "isotope": "23Na", "quadrupole_coupling_size_MHz": 1.47, "highest_NQR_line_MHz": 0.745}, "Ce": {"Vzz_1e21_V_per_m2": null}, "Pu": {"Vzz_1e21_V_per_m2": null}, "Br1": {"Vzz_1e21_V_per_m2": 7.02, "asymmetry": 0.8, "Vzz_axis": "towards a neighbouring Ce", "isotope": "79Br", "quadrupole_coupling_size_MHz": 52.4, "highest_NQR_line_MHz": 28.8}, "Br2": {"Vzz_1e21_V_per_m2": 10.6, "asymmetry": 0.54, "Vzz_axis": "towards a neighbouring Pu", "isotope": "79Br", "quadrupole_coupling_size_MHz": 79.1, "highest_NQR_line_MHz": 41.4}, "Br3": {"Vzz_1e21_V_per_m2": -12.0, "asymmetry": 0.16, "Vzz_axis": "at 88° to its shortest bond (to Pu)", "isotope": "79Br", "quadrupole_coupling_size_MHz": 89.9, "highest_NQR_line_MHz": 45.2}}}, "ground_state": {"method": "r²SCAN+U", "program": "dft", "energy_above_hull_meV_per_atom": 29, "magnetic_order": "ferromagnetic", "kind_of_order_is_decided_in_this_method": false}, "notes_on_the_results": {"notes": ["In 10²¹ V/m², Vzz comes out as −8.8 (asymmetry 0.86) at Ce and −25.9 (asymmetry 0.85) at Pu. That isn't given as a value, since the f shell may be partly filled, and this calculation can't be relied on for which of its orbitals are filled.", "By Löwdin's projections, Br1's p orbital along the axis of Vzz holds 1.78 electrons, and the two across it 1.89 each on average; Br2's p orbital along the axis of Vzz holds 1.76 electrons, and the two across it 1.87 each on average; Br3's p orbital along the axis of Vzz holds 1.87 electrons, and the two across it 1.76 each on average. These counts move charge from anions to cations, so they compare only between sites with like neighbours, and to about 0.03 electron. In our tests an imbalance of under 0.2 electron followed the gradient poorly.", "Where the asymmetry is near 1, Vzz's sign and axis say little.", "The remaining notes are on the crystal's structure and ground state.", "The ground state's moments on plutonium are the spins alone, without the orbital moments that spin–orbit coupling brings. The real moments on plutonium, and their order, may be quite different, or they may vanish.", "The magnetic order is undecided, since the lowest states are too close to rank with confidence.", "The magnetic order is in doubt, since the runs that ranked the orders may have filled the orbitals differently.", "The electrons with a U may settle in several states, and this is the lowest that a search found in this cell."]}, "run_times": {"this_property": ["r²SCAN+U single point with electric field gradients (12 atoms, 96 k-points, spin-polarised): 4.1 min on 16 vCPUs (Intel Xeon).", "r²SCAN+U single point (12 atoms, 96 k-points, spin-polarised): 4.4 min on 16 vCPUs (Intel Xeon).", "Together these used 2.3 vCPU-hours."]}}